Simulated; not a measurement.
{"formula": "RbAgO", "space_group": "I4/mmm", "property": "infrared spectrum", "method": {"name": "r²SCAN, from the harmonic vibrations at Γ and the Born charges", "program": "dft", "known_error": "In our tests of r²SCAN on 200 measured infrared and Raman lines of 41 crystals, half of the frequencies were within 1.6% and nine in ten within 7%, soft ones worst, but no intensity was compared with a measurement."}, "notes": ["Only a few kinds of bond are examined in naming a mode's motion, so it may also stretch others.", "The lines are at their harmonic, transverse frequencies. Stability away from Γ wasn't calculated. Intensities are areas, averaged over directions and for a mole of the formula as it's written. A relative one has the largest as 100, and is null where symmetry forbids the line. Brackets give the direction of the field that is absorbed. Only the main shares of the kinetic energy are given.", "The remaining notes are on the crystal's structure and ground state.", "r²SCAN puts Cu's and Ag's filled d levels too high, so such a compound's gap is typically 0.8 to 1.5 eV too narrow, and can close."], "values": {"infrared_active_lines": 7, "strongest_line_cm-1": 500, "its_intensity_km_per_mol": 470, "total_intensity_km_per_mol": 622, "highest_polar_longitudinal_frequency_cm-1": 542, "lines": [{"frequency_cm-1": 41, "symmetry": "Eg", "relative_intensity": null, "raman_active": true, "kinetic_energy": "Ag 60%, Rb 31%", "motion": "turns Ag₄O₄ groups"}, {"frequency_cm-1": 56, "symmetry": "A2g", "relative_intensity": null, "raman_active": false, "kinetic_energy": "Rb 46%, Ag 42%"}, {"frequency_cm-1": 59, "symmetry": "B1g", "relative_intensity": null, "raman_active": true, "kinetic_energy": "Rb 79%, Ag 16%"}, {"frequency_cm-1": 64, "symmetry": "B2g", "relative_intensity": null, "raman_active": true, "kinetic_energy": "Ag 81%, Rb 19%", "motion": "bends Ag₄O₄ groups"}, {"frequency_cm-1": 74, "symmetry": "Eu (⊥ c)", "relative_intensity": 2, "raman_active": false, "kinetic_energy": "Rb 84%"}, {"frequency_cm-1": 83, "symmetry": "A2g", "relative_intensity": null, "raman_active": false, "kinetic_energy": "Rb 54%, Ag 37%"}, {"frequency_cm-1": 88, "symmetry": "B1u", "relative_intensity": null, "raman_active": false, "kinetic_energy": "Ag 100%", "motion": "bends Ag₄O₄ groups"}, {"frequency_cm-1": 95, "symmetry": "A2u (∥ c)", "relative_intensity": 4, "raman_active": false, "kinetic_energy": "Rb 57%, Ag 43%"}, {"frequency_cm-1": 96, "symmetry": "Eu (⊥ c)", "relative_intensity": 6, "raman_active": false, "kinetic_energy": "Rb 67%, Ag 32%"}, {"frequency_cm-1": 97, "symmetry": "A1g", "relative_intensity": null, "raman_active": true, "kinetic_energy": "Rb 100%"}, {"frequency_cm-1": 98, "symmetry": "Eg", "relative_intensity": null, "raman_active": true, "kinetic_energy": "Rb 65%, Ag 35%"}, {"frequency_cm-1": 98, "symmetry": "B2u", "relative_intensity": null, "raman_active": false, "kinetic_energy": "Rb 89%"}, {"frequency_cm-1": 102, "symmetry": "B2g", "relative_intensity": null, "raman_active": true, "kinetic_energy": "Rb 81%, Ag 19%"}, {"frequency_cm-1": 117, "symmetry": "A1g", "relative_intensity": null, "raman_active": true, "kinetic_energy": "Ag 100%", "motion": "bends Ag₄O₄ groups"}, {"frequency_cm-1": 122, "symmetry": "B1g", "relative_intensity": null, "raman_active": true, "kinetic_energy": "Ag 62%, Rb 21%, O 17%", "motion": "bends Ag₄O₄ groups"}, {"frequency_cm-1": 140, "symmetry": "Eu (⊥ c)", "relative_intensity": 4, "raman_active": false, "kinetic_energy": "Ag 83%", "motion": "bends Ag₄O₄ groups"}, {"frequency_cm-1": 172, "symmetry": "B2u", "relative_intensity": null, "raman_active": false, "kinetic_energy": "O 89%", "motion": "bends Ag₄O₄ groups"}, {"frequency_cm-1": 214, "symmetry": "Eg", "relative_intensity": null, "raman_active": true, "kinetic_energy": "O 91%", "motion": "bends Ag₄O₄ groups"}, {"frequency_cm-1": 247, "symmetry": "A2u (∥ c)", "relative_intensity": 15, "raman_active": false, "kinetic_energy": "O 92%", "motion": "bends Ag₄O₄ groups"}, {"frequency_cm-1": 439, "symmetry": "Eu (⊥ c)", "relative_intensity": 1, "raman_active": false, "kinetic_energy": "O 100%", "motion": "stretches Ag–O"}, {"frequency_cm-1": 458, "symmetry": "B2g", "relative_intensity": null, "raman_active": true, "kinetic_energy": "O 100%", "motion": "stretches Ag–O"}, {"frequency_cm-1": 463, "symmetry": "A2g", "relative_intensity": null, "raman_active": false, "kinetic_energy": "O 79%, Ag 21%", "motion": "stretches Ag–O antisymmetrically"}, {"frequency_cm-1": 482, "symmetry": "A1g", "relative_intensity": null, "raman_active": true, "kinetic_energy": "O 100%", "motion": "stretches Ag–O symmetrically"}, {"frequency_cm-1": 500, "symmetry": "B1g", "relative_intensity": null, "raman_active": true, "kinetic_energy": "O 78%, Ag 22%", "motion": "stretches Ag–O"}, {"frequency_cm-1": 500, "symmetry": "Eu (⊥ c)", "relative_intensity": 100, "raman_active": false, "kinetic_energy": "O 81%, Ag 19%", "motion": "stretches Ag–O"}]}, "structure": {"cell": {"a": 10.043, "c": 5.794}, "sites": [["Rb", "8i", 0.3144, 0, 0], ["Ag", "8h", 0.3549, 0.3549, 0], ["O", "8j", 0.2111, 0.5, 0]], "relaxed_in": "r²SCAN", "starting_structure": "a measured one from the Crystallography Open Database"}, "ground_state": {"method": "r²SCAN", "program": "dft", "energy_above_hull_meV_per_atom": 0, "magnetic_order": "none"}, "notes_on_the_results": {"notes": ["By symmetry, the optical modes are 3A1g + 3B1g + 3B2g + 3Eg, seen in Raman spectra alone; 2A2u + 5Eu, seen in infrared spectra alone; and 3A2g + B1u + 2B2u, seen in neither.", "The Born charges, as means over directions and each element's atoms, are 1.25 for Rb, 0.41 for Ag and −1.66 for O. A line's dipole needn't follow from the mean Born charges, since their principal values run from −0.29 to 1.73 for Ag and from −1.99 to −1.07 for O."]}, "run_times": {"this_property": ["r²SCAN DFPT Γ-point phonons, permittivity and Born charges with their ground state (12 atoms, 48 k-points, further k-points of its own for the field's response): 27 s on 16 vCPUs (AMD EPYC)."]}}